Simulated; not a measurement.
{"what": "The least recoil energy that knocks F off a surface, as in sputtering and in the ion step of plasma atomic layer etching", "surface": "Si(110), with one H on each top Si atom, then modified (H replaced by F: 9 in the cell, or 7.2 per nm²)", "kick": "It's given to the F atom, along the outward normal.", "series": "Other records change the material, its ending, the modifier, its coverage, the kicked atoms or the angle.", "method": "Born–Oppenheimer molecular dynamics in plane-wave PAW DFT, with r²SCAN in VASP, a cutoff of 400 eV and no dipole correction. It has a shifted 2×2 mesh, Gaussian smearing of 0.08 eV, whose free energy it follows, and the PAW files F, H and Si.", "search": "The kicked atoms are given one common velocity, and the rest start still, at 0 K. Velocity Verlet moves them on VASP's forces, with no thermostat and a time step that keeps each move under about 0.1 Å. As bonds stretch, the electrons are solved again from spin-polarised starts, and a lower state is taken. A trial near the threshold then goes back to about where that state became the lower. The energy that it still gains is added to the outward motion of the kicked atoms and their ligands. A trial ends once the leading atom has turned back, or has come clear, with whatever it carries, by 2.5 Å more than the covalent radii's sum and at least 4 Å, or by 0.8 Å less once it's over the whole slab and pulled by under 0.2 eV/Å. One that does neither in 1.6 ps or 700 steps, or that nears the slab's next image, counts as not leaving. One that is clear counts as leaving if it has energy to spare. That is its kinetic energy along the normal, less the binding that remains and the numerical drift of the total energy, of which a hot molecule, or one with atoms that weren't kicked, is charged only its rise's share. The binding comes from the slab and the fragment calculated apart, each neutral and as it stands. Kicks are tried until one that takes it off and one that doesn't lie within 6%. That assumes that a stronger kick never does less, which can fail where the atom runs into others or can take them with it. Where that seemed likely, a weaker kick was tried too.", "limits": "This is one site and one direction, and counts only the first flight. What leaves is taken to be neutral, and the electrons stay in their lowest state that was found. Their total spin is free to change, which a real flight may be too quick for, and would then cost more. There are no vibrations, which would spread the threshold, and no spin–orbit coupling, which would lower it for a heavy open-shell atom. It isn't the ion energy at which sputtering begins, since an ion passes on only part of its energy, and that has to be turned outwards.", "check_against_measurements": "Three thresholds in r²SCAN were checked against electron-beam damage. A threshold's largest part is the energy to free an atom, which was checked by 24 elements' cohesive energies, without zero-point or spin–orbit terms. In r²SCAN those are a mean of 0.36 eV (6%) off, and the differences between elements 0.51 eV (25%), of which 94% have the right sign. The three thresholds meet the marks that were set beforehand, but those differences miss theirs, of 20%, so a comparison between elemental solids is rough. Its bonds to other elements weren't checked.", "slab": "F₉H₁₅Si₆₀, over 125 Å². The slab was cut from the bulk crystal, with 5 atomic layers and an H-capped back. The lowest layer and its H are held. The modified layer is the lowest, in r²SCAN+rVV10 in our DFT code, of those that learned potentials proposed after 11,607 trial structures. A plasma leaves a layer that is less ordered, and often thicker. Its lattice is r²SCAN+rVV10's, from our DFT code. Its free atoms were relaxed in r²SCAN in VASP, to a largest force of 0.03 eV/Å.", "threshold_in_r²SCAN": {"eV": 7.1, "between_eV": [6.807, 7.181], "found": "where the spare energy vanishes, by interpolation", "the_F_leaves_just_above_it_as": "F", "ratio_to_the_frozen_removal_energy": 1.25}, "the_kicked_atoms": {"about": "In r²SCAN, before the kick. Bonds are judged by distance, up to 1.25 times the covalent radii's sum, but none is counted between a compound's cations, and only one for an H on a non-metal. Bader's charges scatter by about 0.1 e between like atoms, and divide a bond between the host's own atoms unreliably.", "kicked_mass_Da": 19.0, "depth_of_the_F_under_the_highest_atom_Å": 0.03, "bonds_to_the_rest_Å": {"F–Si": [1.61]}, "Bader_charges_e": {"the_kicked_F": -0.84, "mean_of_the_atoms_that_hold_it": {"Si": 0.89}}, "the_slab's_gap_on_these_k_points_eV": 2.02}, "frozen_removal_energy": {"about": "The energy to take the kicked atoms far away with every atom frozen, theirs and the slab's, as single points on the r²SCAN structure. The slab and the free atoms are each neutral, and each the lowest that a few starting spins led to. The other methods start from r²SCAN's electronic states, and only rVV10 has long-range dispersion. Nothing relaxes, so it's more than a desorption energy.", "eV": {"r²SCAN": 5.66, "r²SCAN+rVV10": 5.71, "PBEsol": 6.02, "RPBE": 5.41, "HSE06": 5.54}, "the_methods": "agree that it costs energy", "spread_eV": 0.61, "spread_%_of_r²SCAN's": 10.7, "moments_in_r²SCAN_μB": {"free F": 1, "the slab that is left": 1.0}}, "trials_in_r²SCAN": [{"kick_eV": 6.807, "outcome": "F comes clear, but would fall back", "after_fs": 105, "steps_calculated": 90, "highest_rise_Å": 3.11, "kinetic_energy_along_the_normal_eV": 0.06, "binding_that_remains_eV": 0.45, "spare_eV": -0.45, "gained_by_changes_of_spin_state_eV": 0.03, "drift_of_the_total_energy_%_of_the_kick": 0.9}, {"kick_eV": 7.181, "outcome": "F leaves", "after_fs": 82, "steps_calculated": 63, "highest_rise_Å": 3.4, "kinetic_energy_along_the_normal_eV": 0.56, "binding_that_remains_eV": 0.39, "spare_eV": 0.13, "gained_by_changes_of_spin_state_eV": 0.04, "drift_of_the_total_energy_%_of_the_kick": 0.5}, {"kick_eV": 8.224, "outcome": "F leaves", "after_fs": 59, "steps_calculated": 47, "highest_rise_Å": 3.43, "kinetic_energy_along_the_normal_eV": 1.96, "binding_that_remains_eV": 0.37, "spare_eV": 1.54, "gained_by_changes_of_spin_state_eV": 0.04, "drift_of_the_total_energy_%_of_the_kick": 0.6}], "the_slowest_flight_that_left": {"about": "In r²SCAN, after the kick of 7.181 eV. The rise, the kinetic energy and the pull are along the normal, for the centre of mass of the kicked atoms with any ligands that hung on them, less any that have broken away. Their moment is that within the PAW spheres, which hold only part of it.", "columns": ["fs", "rise_Å", "kinetic_energy_eV", "the_cell's_potential_energy_eV", "pull_back_eV_per_Å", "moment_μB"], "rows": [[6.55, 0.54, 5.69, 1.43, 3.93, 0.0], [14.22, 1.06, 3.77, 3.07, 3.24, 0.0], [23.14, 1.55, 2.36, 4.22, 2.53, 0.0], [33.64, 2.01, 1.49, 5.0, 1.44, 0.44], [48.64, 2.53, 0.93, 5.68, 0.78, 0.55], [66.64, 3.03, 0.66, 6.01, 0.34, 0.59]], "hardest_pull_eV_per_Å": 3.93, "at_a_rise_of_Å": 0.54, "as_F_comes_clear": {"angle_from_the_normal_deg": 34, "kinetic_energy_of_its_sideways_motion_eV": 0.25, "kinetic_energy_of_the_slab_eV": 0.34, "largest_move_of_an_atom_of_the_slab_Å": 0.58}}, "least_energy_of_a_particle_that_could_give_the_kick": {"about": "By the kinematics of one elastic head-on collision, from the r²SCAN threshold. They hold only for one direct hit from behind the atom, as by an electron that has crossed a thin foil, and aren't thresholds for a plasma's ions.", "an_ion_eV": {"He": 12.3, "Ne": 7.1, "Ar": 8.12, "Kr": 11.8, "Xe": 16.1}, "an_electron_keV": 58.2}, "tests_of_the_method": {"The frozen removal energy in r²SCAN on a Γ-centred 3×3 mesh": {"eV": 5.66, "difference_eV": 0.0, "difference_%": 0.0}}, "structure": {"about": "In Å, with atoms counted from 0.", "cell": [[11.531, 0.0, 0.0], [0.0, 10.872, 0.0], [0.0, 0.0, 24.2]], "symbols": ["Si", "Si", "Si", "Si", "Si", "Si", "Si", "Si", "Si", "Si", "Si", "Si", "H", "H", "H", "H", "H", "H", "H", "H", "H", "H", "H", "H", "Si", "Si", "Si", "Si", "Si", "Si", "Si", "Si", "Si", "Si", "Si", "Si", "Si", "Si", "Si", "Si", "Si", "Si", "Si", "Si", "Si", "Si", "Si", "Si", "Si", "Si", "Si", "Si", "Si", "Si", "Si", "Si", "Si", "Si", "Si", "Si", "Si", "Si", "Si", "Si", "Si", "Si", "Si", "Si", "Si", "Si", "Si", "Si", "H", "F", "F", "F", "F", "F", "F", "F", "H", "H", "F", "F"], "positions": [[9.609, 4.077, 3.214], [9.609, 9.513, 3.214], [1.922, 4.077, 3.214], [1.922, 9.513, 3.214], [5.766, 4.077, 3.214], [5.766, 9.513, 3.214], [7.687, 0.0, 3.214], [7.687, 5.436, 3.214], [0.0, 0.0, 3.214], [0.0, 5.436, 3.214], [3.844, 0.0, 3.214], [3.844, 5.436, 3.214], [9.609, 3.203, 2.0], [9.609, 8.639, 2.0], [1.922, 3.203, 2.0], [1.922, 8.639, 2.0], [5.766, 3.203, 2.0], [5.766, 8.639, 2.0], [7.687, 0.874, 2.0], [7.687, 6.31, 2.0], [0.0, 0.874, 2.0], [0.0, 6.31, 2.0], [3.844, 0.874, 2.0], [3.844, 6.31, 2.0], [0.001, 6.791, 5.127], [0.002, 1.356, 5.128], [3.844, 6.79, 5.131], [3.844, 1.356, 5.128], [7.688, 6.792, 5.125], [7.688, 1.357, 5.127], [9.61, 2.714, 5.126], [9.61, 8.149, 5.125], [1.925, 2.716, 5.13], [1.924, 8.149, 5.127], [5.765, 2.716, 5.129], [5.765, 8.15, 5.127], [1.924, 9.512, 7.047], [1.924, 4.073, 7.056], [5.765, 9.513, 7.046], [5.763, 4.075, 7.054], [9.61, 9.508, 7.045], [9.61, 4.068, 7.048], [0.001, 5.427, 7.041], [0.001, -0.007, 7.043], [3.842, 5.439, 7.058], [3.843, -0.001, 7.048], [7.688, 5.425, 7.037], [7.688, -0.007, 7.042], [3.842, 1.364, 8.969], [3.844, 6.8, 8.982], [7.685, 1.349, 8.963], [7.69, 6.788, 8.949], [-0.001, 1.352, 8.963], [0.003, 6.797, 8.951], [1.924, 8.168, 8.976], [1.914, 2.725, 8.988], [5.772, 8.159, 8.971], [5.771, 2.725, 8.988], [9.609, 8.149, 8.958], [9.606, 2.711, 8.967], [5.762, 4.119, 10.898], [5.784, 9.538, 10.891], [9.605, 4.056, 10.897], [9.614, 9.477, 10.899], [1.909, 4.118, 10.898], [1.912, 9.548, 10.898], [3.856, 10.869, 10.889], [3.836, 5.453, 10.913], [7.727, 10.858, 10.881], [7.708, 5.429, 10.864], [-0.031, 10.862, 10.881], [-0.032, 5.433, 10.862], [9.612, 3.194, 12.108], [3.893, 11.81, 12.201], [7.799, 11.837, 12.168], [1.891, 8.604, 12.211], [7.763, 6.419, 12.144], [5.775, 3.207, 12.23], [5.759, 8.603, 12.211], [-0.096, 11.835, 12.172], [9.611, 8.608, 12.106], [3.842, 6.331, 12.113], [1.875, 3.203, 12.229], [-0.085, 6.414, 12.148]], "held_atoms": [0, 1, 2, 3, 4, 5, 6, 7, 8, 9, 10, 11, 12, 13, 14, 15, 16, 17, 18, 19, 20, 21, 22, 23], "kicked_atoms": [73], "direction_of_the_kick": [0, 0, 1], "moves_of_over_0.2_Å_by_the_end_of_the_trial_at_7.181_eV": {"Si 45": [0.0, 0.07, 0.2], "Si 48": [0.0, -0.08, 0.45], "Si 61": [-0.09, 0.11, 0.22], "Si 65": [0.08, 0.1, 0.21], "Si 66": [-0.02, 0.15, 0.56], "F 73": [0.01, -1.12, 3.4]}}, "run_times": ["r²SCAN relaxation in VASP (84 atoms): 563 s on 32 vCPUs (Intel Xeon).", "single point in VASP (r²SCAN), 7 runs (83 to 84 atoms): 56 to 586 s each on 32 vCPUs (AMD EPYC, Intel Xeon).", "single points of a free atom or molecule in VASP, in several spin states (r²SCAN) (1 atoms): 45 s on 16 vCPUs (AMD EPYC).", "a leg of a r²SCAN trajectory in VASP, 6 runs (84 atoms): 3,399 to 4,799 s each on 32 vCPUs (AMD EPYC, Intel Xeon).", "single points in VASP (r²SCAN, r²SCAN+rVV10, PBEsol, RPBE), 2 runs (83 to 84 atoms): 146 to 394 s each on 32 vCPUs (AMD EPYC, Intel Xeon).", "single points of a free atom or molecule in VASP, in several spin states (r²SCAN, r²SCAN+rVV10, PBEsol, RPBE) (1 atoms): 59 s on 16 vCPUs (AMD EPYC).", "r²SCAN single point in VASP, with Bader's charges by critic2 (84 atoms): 74 s on 32 vCPUs (AMD EPYC).", "single points in VASP (r²SCAN, HSE06), 2 runs (83 to 84 atoms): 1,400 to 2,152 s each on 32 vCPUs (AMD EPYC).", "single points of a free atom or molecule in VASP, in several spin states (r²SCAN, HSE06) (1 atoms): 47 s on 16 vCPUs (AMD EPYC)."]}